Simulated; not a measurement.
{"formula": "K2Ag4S3", "space_group": "C2/m", "property": "point defect", "of": {"defect": "N on S's site", "site": ["S", "4i", 0.354, 0, 0.4595]}, "method": {"name": "r²SCAN supercell at one k-point, searched from several starting structures in PBEsol, corrected for its size, and set against HSE06's band edges", "program": "VASP 6.6.1, with our DFT code for the band edges and the permittivity, and pydefect 0.10.1 for the correction", "known_error": "Twenty-four acceptors' levels were 0.26 eV from measured ones on average, and mostly too deep; formation energies were 0.5 eV off for Schottky and Frenkel pairs, nearly all in halides, and a like calculation of neutral oxygen vacancies was 0.8 eV off."}, "notes": ["Only the nearest neighbours are listed, so longer bonds may be left out.", "The remaining notes are on the crystal's structure and ground state.", "r²SCAN puts Cu's and Ag's filled d levels too high, so such a compound's gap is typically 0.6 to 1.1 eV too narrow, and can close."], "caution": "Some of these results are doubtful; see the notes after them.", "values": {"stable_charges": null, "transition_levels": null, "formation_energy_with_fermi_level_at_valence_band_top_eV": null, "formation_energy_with_fermi_level_in_mid_gap_eV": null}, "structure": {"cell": {"a": 17.573, "b": 4.265, "c": 11.586, "beta": 108.25}, "sites": [["K", "4i", 0.1679, 0, 0.3404], ["K", "4i", 0.3134, 0, 0.1587], ["Ag", "4i", 0.092, 0, 0.0111], ["Ag", "4i", 0.0888, 0, 0.5848], ["Ag", "4i", 0.4777, 0, 0.8677], ["Ag", "4i", 0.4868, 0, 0.6223], ["S", "4i", 0.0332, 0, 0.7753], ["S", "4i", 0.3378, 0, 0.886], ["S", "4i", 0.354, 0, 0.4595]], "relaxed_in": "r²SCAN", "starting_structure": "a measured one from the Crystallography Open Database"}, "ground_state": {"method": "r²SCAN", "program": "our DFT code", "energy_above_hull_meV_per_atom": 0, "magnetic_order": "none"}, "notes_on_the_results": {"notes": ["Charges from +1 to −1 were calculated, in a supercell of 54 atoms whose images lie 10.9 Å apart. There, at one mean-value k-point, away from Γ, VASP relaxed ten defect structures with PBEsol, and then, with r²SCAN, the best at each charge that the defect held. A relaxation stops, often at its first step in the second functional, once it is predicted to gain under 4 meV more in the first or 8 meV in the second, and that gain is counted. One that runs out of steps may have up to 50 meV left. The size correction (after Kumagai and Oba) uses a static permittivity of 8 to 22 by axis, from our DFT code's perturbation theory with r²SCAN. That functional gives this crystal a direct gap of only 0.38 eV, so the permittivity is a rough one, from a coarse k-mesh that avoids the points of high symmetry. Of three sites it is on the one that is lowest at a charge of −1, by 0.31 and 0.41 eV in PBEsol. Its other charges were started only there, and on another site its levels may differ.", "The band edges are HSE06's, by our DFT code, 0.9 eV apart. Aligned by the mean electrostatic potential, HSE06's valence-band top lies 0.42 eV below r²SCAN's, and its conduction-band bottom 0.09 eV above r²SCAN's, whose gap is 0.37 eV with the supercell's settings. Unless it is said below, a deep level stays put while those edges move, so its depth changes by that edge's shift.", "The defect's levels aren't settled, since at a charge of +1 the whole cell rearranged. Started from the same rearrangement, the perfect supercell gains nothing that matters in PBEsol, so the rearrangement is the defect's own, and reaches too far for this cell.", "The study goes on without counting those runs of the defect, so none of the numbers below is settled. That leaves no calculated state at a charge of +1, though one there may be stable. It may lie far lower, so any formation energy below may be far too high, and any charge beyond those that were calculated is a guess. As the Fermi level rises through the gap, the defect's charge goes from 0 to −1. (0/−1) is shallow: no deeper state of its hole was found, and a hydrogen-like model with a calculated band mass of 0.39 free-electron masses binds it by roughly 0.027 eV.", "At a charge of −1, it has 4 Ag at 2.07 to 2.28 Å and 1 K at 2.83 Å, where S had 4 Ag at 2.48 to 3.22 Å and 4 K at 3.13 to 3.33 Å (of which 3 K are now 3.41 to 3.98 Å away), and lies 0.8 Å off the site.", "Formation energy, not settled: 4.31 eV with the Fermi level in mid-gap (4.73 eV at the valence-band top and 3.87 eV at the conduction-band bottom), under the conditions of growth that favour the defect most, with chemical potentials, counted from the elements at 0 K, of −1.03 eV for N and −0.63 eV for S, in equilibrium with elemental Ag, N₂ gas at 1000 K and 1 bar and solid KAgS (structure by analogy).", "At a charge of +1 at least one starting structure didn't settle, or rearranged the whole cell, and is left out.", "These further numbers aren't settled. A state at a charge of +1 isn't counted, since the whole cell rearranged. If it is counted, then by r²SCAN's own states, at +1 and −1, the uncounted state at a charge of +1 misses being stable by 0.17 eV."]}, "run_times": {"this_property": ["Our DFT code, r²SCAN single point (18 atoms, 36 k-points): 22 s on 4 vCPUs (Intel Xeon).", "Our DFT code, HSE06 single point, 2 runs (18 atoms, 60 k-points): 3.1 to 3.4 min each on 32 vCPUs (Intel Xeon).", "Our DFT code, r²SCAN single point with band energies (18 atoms, 60 k-points, bands at 4 k-points): 51 s on 4 vCPUs (Intel Xeon).", "Our DFT code, r²SCAN DFPT permittivity and Born charges with their ground state (18 atoms, 25 k-points): 9.2 min on 16 vCPUs (Intel Xeon).", "Our DFT code, r²SCAN DFPT Γ-point phonons with their ground state (18 atoms, 25 k-points): 14 min on 16 vCPUs (AMD EPYC).", "pydefect, finite-size charge corrections, 10 runs: 2 to 4 s each on 4 vCPUs, summing to 22 s.", "Its runs, timed or not, include those on the perfect crystal, and any on an element, but not those behind its hull of competing phases."]}}